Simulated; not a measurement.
{"material": "amorphous SiO₂/largely crystalline HfO₂ with an oxide layer of Nb, at 3.6×10¹⁴ cations/cm²", "family": "thinner and thicker dipole layers between amorphous silica and largely crystalline hafnia", "design": {"dopant": "Nb", "codopant": null, "share": 50, "cations": 4}, "added_cations_1e14_per_cm2": {"Nb": 3.63}, "method": "Learned potentials made this structure. NEP89 quenched the two films, and PET-MAD relaxed them, and then, with every mass set to 25 u, melted the middle of the stack at 5000 K, held it at 3200 K for 4.5 ps, cooled it to 1400 K in 9 ps and then to 100 K, and relaxed it. r²SCAN at 500 eV (PAW, Γ point, dipole correction) then relaxed it for up to 12 steps, towards 0.12 eV/Å. Atoms tagged 0 stayed where the potentials put them, and those tagged 2 moved as one body. The undoped stacks' and crystalline oxides' values were calculated beforehand in the DFT code, with the same PAW files. A threshold shift is the vacuum step of a blank, which is the same stack with a layer of HfO₂, less this stack's. The blank's layer has as many cations as this one. What HSE06 adds to the blank is taken from a blank with eight. No cell was tested for whether bonds still join the silica to the hafnia.", "check_against_measurements": "At this dose the method failed its check. With La, Al and Y, mean shifts from the blank were 0.165 V off, where predicting no shift gives 0.166, though the three came out in the measured order. From the stack with no layer, which wasn't the check's zero, they were 0.05 V off. The measured values were interpolated or scaled from other doses, and the other elements and quantities are unchecked at this one. No measured shift was compared for Nb.", "limits": "There is no silicon channel, gate metal or fixed charge, and the layer was put at the interface by hand. The potentials have no explicit long-range electrostatics. PET-MAD's energies favour large dipoles more than r²SCAN's do, so it probably exaggerates differences between layers. The slab's free faces can set its gap. The melt's height is fixed by an assumed volume for each oxide, which the added thickness mostly repeats.", "note": "This is one small glass. Its step scatters from glass to glass by 0.6 to 1.2 V, depending on the layer, so only the mean of many is a prediction. A state's shares are as the DFT code divides it among the atoms, and another division would give other shares.", "zero_of_the_shifts": "The blank only adds HfO₂ to HfO₂, which should shift nothing, yet its vacuum step lies 0.21 ± 0.05 V from that of the stack with no layer, for an unknown cause. So the zero of these shifts is unsure by about that much, and those from the blank were mostly more negative than the measured ones.", "threshold_shift_of_all_cells_V": {"mean": -0.245, "standard_error": 0.067, "cells": 128, "mean_from_the_stack_with_no_layer": -0.032}, "r2SCAN": {"vacuum_step_hafnia_less_silica_eV": -1.144, "slab_gap_eV": 3.092, "highest_filled_state_shares": {"O": 0.94, "Si": 0.0, "Hf": 0.04, "Nb": 0.01}, "lowest_empty_state_shares": {"O": 0.32, "Si": 0.02, "Hf": 0.01, "Nb": 0.66}, "threshold_shift_V": -0.045, "largest_force_left_eV_per_angstrom": 0.157, "dopants": {"Nb": {"effective_coordination_number": 4.33, "oxygen_bond_angstrom": 1.9, "share_of_its_oxygens_on_Si": 0.24, "share_of_its_oxygens_on_Hf": 0.71}}, "Si_O_Si_bridges": 43, "oxygens_on_one_Si": 10, "O_O_bonds": 0}, "structure_from_the_learned_potentials": {"cell_angstrom": [10.5, 10.5, 28.0], "elements": "O O Si O O O O O O O Si O O O Si Si O O Si Si O O Si Si O O Si O Si Si O Si Si Si Si Si O Si Si O Si O Si O O O O O Si O O O O O O Si O O O O O O O Si O O Si O O O O O O Hf Hf Hf O O O Hf O O O O O Hf O O O Hf Hf Hf O O O Hf O O O O O Hf O O O O O O O Hf O O O O Hf O Hf O O Hf Hf O O O Hf O O O O O Hf O Hf Hf Hf Hf O Hf O O O Hf O Hf O Nb O O O O O O O Nb Nb O O Nb", "tags": "10100010110100101111011010000011100011111111101011110000100000100001011122112221211122111112122221211212212122121111121221112222222111121112222111111111111111", "positions_angstrom": [[8.27, 8.727, 10.098], [10.096, 2.97, 6.116], [1.781, 9.961, 11.198], [10.276, 7.886, 8.239], [8.275, 9.634, 7.595], [0.673, 5.413, 7.357], [8.339, 4.922, 10.431], [6.567, 9.819, 5.45], [1.188, 6.494, 9.906], [7.78, 8.343, 15.156], [7.968, 6.648, 6.464], [7.844, 4.515, 13.135], [10.433, 0.871, 7.66], [6.603, 4.826, 8.457], [7.451, 8.473, 11.5], [10.237, 1.318, 6.105], [1.67, 3.679, 18.878], [3.874, 7.541, 15.096], [8.389, 9.547, 14.22], [1.627, 7.058, 11.399], [8.426, 7.992, 5.609], [2.426, 0.068, 14.791], [4.46, 2.679, 10.341], [3.906, 7.888, 8.015], [3.29, 7.16, 11.468], [9.047, 0.356, 5.481], [1.273, 0.52, 8.491], [5.052, 3.951, 6.635], [8.095, 9.594, 5.983], [8.754, 8.41, 8.547], [5.522, 3.898, 10.6], [4.213, 8.43, 11.014], [1.502, 2.339, 10.754], [2.573, 0.771, 5.951], [4.541, 2.48, 7.086], [5.128, 10.182, 6.116], [3.389, 9.768, 11.498], [8.298, 3.133, 13.864], [7.903, 6.113, 13.438], [7.94, 7.074, 12.116], [6.965, 4.136, 9.879], [5.798, 8.458, 11.385], [0.457, 6.086, 14.164], [2.974, 3.038, 10.978], [1.034, 6.182, 12.614], [2.347, 10.496, 7.387], [5.073, 1.449, 11.318], [4.578, 6.407, 7.866], [9.244, 3.569, 10.071], [0.105, 3.195, 10.899], [7.698, 9.679, 12.64], [7.822, 2.688, 10.006], [7.896, 7.128, 8.034], [5.435, 1.147, 6.798], [3.135, 2.264, 6.29], [9.962, 4.317, 7.078], [9.935, 9.277, 13.933], [4.354, 2.448, 8.692], [2.32, 7.533, 7.776], [6.473, 6.124, 6.107], [8.878, 5.3, 6.354], [1.109, 0.936, 5.27], [4.176, 8.542, 9.425], [0.96, 6.769, 8.251], [9.624, 3.639, 8.525], [4.681, 8.892, 7.001], [5.628, 5.337, 7.258], [1.635, 1.915, 9.202], [3.78, 10.468, 5.192], [9.336, 6.339, 14.172], [9.738, 2.483, 13.546], [1.284, 9.904, 9.64], [5.64, 5.758, 20.798], [6.895, 2.256, 22.379], [3.153, 3.944, 17.482], [5.644, 9.181, 18.578], [8.363, 5.76, 20.984], [5.641, 2.257, 20.797], [5.603, 0.507, 22.754], [0.436, 5.674, 18.659], [5.601, 7.513, 22.753], [4.363, 3.955, 19.152], [2.011, 9.012, 16.984], [8.528, 3.426, 15.468], [0.348, 4.009, 22.746], [9.48, 7.509, 21.272], [7.114, 2.095, 13.325], [7.462, 2.029, 17.635], [6.834, 4.124, 18.887], [0.226, 2.759, 15.284], [5.754, 2.349, 18.681], [6.897, 9.255, 22.379], [9.72, 7.573, 19.106], [3.116, 2.259, 20.993], [5.644, 9.254, 20.796], [9.478, 4.009, 21.271], [0.349, 0.508, 22.746], [5.473, 9.679, 13.919], [8.365, 9.258, 20.985], [0.753, 4.588, 14.669], [4.193, 5.668, 17.166], [4.227, 7.511, 21.284], [1.106, 8.592, 11.737], [8.045, 7.507, 22.802], [2.79, 4.009, 22.806], [7.008, 7.467, 18.999], [5.602, 4.011, 22.754], [1.717, 0.633, 18.633], [8.042, 4.009, 22.798], [1.64, 9.258, 22.379], [9.702, 0.586, 19.05], [0.348, 7.508, 22.746], [9.904, 9.06, 16.997], [7.138, 5.762, 17.051], [2.67, 7.077, 16.728], [9.591, 4.081, 19.198], [8.708, 0.557, 17.01], [0.391, 5.753, 20.79], [5.852, 7.967, 16.805], [1.641, 5.756, 22.378], [6.897, 5.759, 22.379], [1.698, 5.341, 17.033], [4.927, 0.52, 19.182], [1.715, 7.295, 18.673], [9.478, 0.509, 21.273], [3.113, 9.261, 20.993], [2.789, 0.509, 22.808], [3.114, 5.76, 20.992], [0.388, 2.257, 20.791], [8.044, 0.507, 22.801], [4.229, 0.509, 21.285], [9.541, 5.844, 17.249], [8.322, 4.117, 17.509], [8.228, 7.575, 17.404], [0.704, 9.068, 18.619], [4.23, 4.011, 21.282], [4.605, 1.684, 14.217], [0.824, 9.46, 15.34], [2.206, 2.502, 16.17], [0.39, 9.254, 20.791], [8.361, 2.258, 20.985], [1.642, 2.258, 22.378], [2.788, 7.509, 22.807], [5.728, 5.903, 18.587], [4.555, 10.287, 16.717], [0.618, 2.055, 18.807], [7.503, 9.673, 17.83], [6.433, 6.481, 14.106], [4.447, 7.587, 19.112], [4.589, 2.511, 17.009], [10.068, 2.637, 17.262], [1.402, 0.977, 11.68], [0.015, 0.736, 15.819], [3.652, 1.048, 15.807], [5.642, 8.007, 14.971], [1.163, 7.245, 15.134], [7.992, 0.347, 15.104], [5.753, 0.881, 13.039]]}, "structure_after_r2SCAN": {"cell_angstrom": [10.5, 10.5, 28.0], "elements": "O O Si O O O O O O O Si O O O Si Si O O Si Si O O Si Si O O Si O Si Si O Si Si Si Si Si O Si Si O Si O Si O O O O O Si O O O O O O Si O O O O O O O Si O O Si O O O O O O Hf Hf Hf O O O Hf O O O O O Hf O O O Hf Hf Hf O O O Hf O O O O O Hf O O O O O O O Hf O O O O Hf O Hf O O Hf Hf O O O Hf O O O O O Hf O Hf Hf Hf Hf O Hf O O O Hf O Hf O Nb O O O O O O O Nb Nb O O Nb", "tags": "10100010110100101111011010000011100011111111101011110000100000100001011122112221211122111112122221211212212122121111121221112222222111121112222111111111111111", "positions_angstrom": [[8.202, 8.82, 10.032], [10.096, 2.97, 6.116], [1.698, 10.003, 11.2], [10.276, 7.886, 8.239], [8.275, 9.634, 7.595], [0.673, 5.413, 7.357], [8.354, 4.989, 10.37], [6.567, 9.819, 5.45], [1.142, 6.509, 9.899], [7.504, 8.465, 14.894], [7.968, 6.648, 6.464], [7.59, 4.674, 12.866], [10.433, 0.871, 7.66], [6.603, 4.826, 8.457], [7.303, 8.57, 11.363], [10.237, 1.318, 6.105], [1.344, 3.889, 18.529], [3.549, 7.77, 14.989], [8.104, 9.686, 13.996], [1.511, 7.097, 11.396], [8.426, 7.992, 5.609], [2.134, 0.225, 14.519], [4.447, 2.715, 10.315], [3.906, 7.888, 8.015], [3.176, 7.188, 11.475], [9.047, 0.356, 5.481], [1.273, 0.52, 8.491], [5.052, 3.951, 6.635], [8.095, 9.594, 5.983], [8.754, 8.41, 8.547], [5.517, 3.922, 10.592], [4.086, 8.45, 10.989], [1.506, 2.384, 10.718], [2.573, 0.771, 5.951], [4.541, 2.48, 7.086], [5.128, 10.182, 6.116], [3.299, 9.796, 11.481], [8.054, 3.306, 13.586], [7.683, 6.239, 13.282], [7.859, 7.228, 12.01], [6.973, 4.162, 9.89], [5.678, 8.411, 11.278], [0.215, 6.239, 14.098], [2.972, 3.083, 10.957], [0.835, 6.221, 12.556], [2.347, 10.496, 7.387], [5.01, 1.414, 11.192], [4.578, 6.407, 7.866], [9.259, 3.627, 10.073], [0.149, 3.287, 10.854], [7.427, 9.857, 12.424], [7.844, 2.732, 10.052], [7.896, 7.128, 8.034], [5.435, 1.147, 6.798], [3.135, 2.264, 6.29], [9.962, 4.317, 7.078], [9.645, 9.489, 13.683], [4.354, 2.448, 8.692], [2.32, 7.533, 7.776], [6.473, 6.124, 6.107], [8.878, 5.3, 6.354], [1.109, 0.936, 5.27], [4.06, 8.593, 9.407], [0.96, 6.769, 8.251], [9.624, 3.639, 8.525], [4.681, 8.892, 7.001], [5.628, 5.337, 7.258], [1.653, 1.92, 9.18], [3.78, 10.468, 5.192], [9.081, 6.391, 14.078], [9.513, 2.701, 13.258], [1.222, 9.915, 9.64], [5.218, 5.99, 20.472], [6.473, 2.488, 22.053], [2.851, 4.169, 17.128], [5.318, 9.433, 18.237], [7.941, 5.992, 20.659], [5.219, 2.489, 20.471], [5.181, 0.739, 22.428], [0.093, 5.967, 18.362], [5.179, 7.745, 22.428], [4.0, 4.164, 18.823], [1.686, 9.309, 16.807], [8.232, 3.565, 15.187], [-0.074, 4.241, 22.42], [9.057, 7.741, 20.946], [6.899, 2.277, 13.052], [7.13, 2.235, 17.34], [6.512, 4.321, 18.584], [-0.031, 2.882, 15.018], [5.412, 2.554, 18.367], [6.475, 9.487, 22.053], [9.297, 7.798, 18.797], [2.693, 2.491, 20.668], [5.221, 9.486, 20.47], [9.055, 4.24, 20.945], [-0.073, 0.74, 22.421], [5.21, 9.702, 13.695], [7.943, 9.49, 20.66], [0.539, 4.759, 14.665], [4.027, 5.783, 16.796], [3.805, 7.743, 20.958], [1.011, 8.641, 11.744], [7.622, 7.739, 22.476], [2.367, 4.241, 22.48], [6.592, 7.694, 18.719], [5.179, 4.243, 22.428], [1.371, 0.881, 18.421], [7.62, 4.241, 22.472], [1.218, 9.489, 22.053], [9.348, 0.779, 18.71], [-0.075, 7.74, 22.421], [9.545, 9.249, 16.692], [6.855, 5.964, 16.765], [2.624, 7.445, 16.876], [9.266, 4.292, 18.876], [8.385, 0.773, 16.715], [-0.031, 5.985, 20.464], [5.614, 8.162, 16.528], [1.219, 5.988, 22.052], [6.474, 5.991, 22.053], [1.548, 5.76, 16.934], [4.573, 0.751, 18.873], [1.299, 7.632, 18.569], [9.056, 0.741, 20.947], [2.691, 9.493, 20.668], [2.366, 0.741, 22.483], [2.691, 5.992, 20.666], [-0.034, 2.488, 20.466], [7.622, 0.739, 22.475], [3.807, 0.741, 20.959], [9.25, 6.049, 16.932], [8.018, 4.313, 17.197], [7.888, 7.802, 17.112], [0.293, 9.381, 18.338], [3.807, 4.243, 20.956], [4.448, 1.729, 14.032], [0.554, 9.566, 15.086], [1.919, 2.652, 15.878], [-0.032, 9.486, 20.466], [7.939, 2.49, 20.659], [1.22, 2.49, 22.052], [2.365, 7.741, 22.481], [5.445, 6.065, 18.261], [4.254, 10.419, 16.475], [0.286, 2.317, 18.513], [7.162, 9.901, 17.536], [6.175, 6.556, 13.875], [3.96, 7.818, 18.559], [4.27, 2.68, 16.705], [9.738, 2.845, 16.959], [1.343, 1.033, 11.651], [-0.318, 0.887, 15.578], [3.364, 1.184, 15.54], [5.327, 8.064, 14.71], [0.834, 7.491, 14.944], [7.589, 0.502, 14.799], [5.672, 0.914, 12.913]]}, "run_times": ["melt and quench of 2 cells with the learned potential PET-MAD, 64 runs (158 atoms): 1,985 to 5,702 s each on 4 vCPUs (AMD EPYC, Intel Xeon).", "r²SCAN relaxation, 128 runs (158 atoms): 85 to 743 s each on 16 vCPUs (AMD EPYC, Intel Xeon).", "HSE06 single point, 4 runs (158 atoms): 402 to 542 s each on 16 vCPUs (AMD EPYC)."]}